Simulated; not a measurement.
{"formula": "Sc4FeCu", "space_group": "P4/mmm", "property": "orbital make-up of the electronic states", "method": {"name": "r²SCAN, with Löwdin's projections of the states", "program": "our DFT code", "known_error": "In our tests on 61 crystals, our DFT code and VASP agreed within 0.05 eV on a centre and 1 point on a share nine times in ten, but another choice of orbitals often changes a share by 10 to 60% of itself, and typically moves a centre by 0.1 eV, or by 0.3 for an early metal's d and 0.7 for a metal's p."}, "notes": ["Our DFT code projects the states on free atoms' orbitals, made orthogonal by Löwdin's method, and our own script averages over energy, so counts and shares are approximate.", "A shell's centre is the mean energy of the middle 80% of its filled states, over all its element's atoms, and its marks are the means around their 10% and 90% points. Its count includes its share of the bonds, so a formally empty shell has one too.", "Energies are from the Fermi level, and states are counted down to −12 eV, or −17 for Sc 3d. A shell may have gaps between its marks, so its centre is a mean and needn't be a level. Weight in a distant band can pull a mark far out, and the centre too.", "Densities of states are of both spins, and are converged to about 5%, except beside narrow peaks and in dips. Those at the Fermi level are averaged over about 0.1 eV, so beside a steep edge they take in its tail.", "The rest of the states lies in shells that aren't named, such as most elements' outer s, or in no orbital, as between the atoms. Most metals' empty p shells aren't projected on, so their neighbours' counts and shares take in part of that weight.", "The d shell of Sc is wide enough to take in part of the neighbours' states, so its weight in the filled states and at the Fermi level can be too high.", "The remaining notes are on the crystal's structure and ground state.", "r²SCAN puts the magnetic metals Cr, Fe and Co too low in energy beside many of their compounds, so one that has been made can seem unstable, most of all where that element is among its competing phases.", "r²SCAN can give a metal moments that are too large, or that the real one lacks, and can choose the wrong order."], "values": {"filled_shells": {"Sc 3d": {"electrons_per_atom": 1.9, "centre_eV": -1.32, "lower_mark_eV": -3.4, "upper_mark_eV": -0.2}, "Fe 3d": {"electrons_per_atom": 6.8, "centre_eV": -1.94, "lower_mark_eV": -3.0, "upper_mark_eV": -0.3}, "Cu 3d": {"electrons_per_atom": 9.7, "centre_eV": -3.49, "lower_mark_eV": -3.9, "upper_mark_eV": -2.9}}, "states_at_the_fermi_level_per_eV_per_atom": 0.92, "mean_states_per_eV_per_atom_in_ranges_from_the_fermi_level": {"−1.5 to 0 eV": 1.0, "−0.3 to 0 eV": 1.27, "0 to 0.3 eV": 0.82, "0 to 1.5 eV": 1.14}, "shares_at_the_fermi_level_percent": {"Sc 3d": 54, "Fe 3d": 25, "Cu 3d": 3, "the rest": 18}, "states_at_the_fermi_level_per_eV_per_atom_of_its_element": {"Sc 3d": 0.75, "Fe 3d": 1.36, "Cu 3d": 0.14}}, "structure": {"cell": {"a": 3.212, "c": 11.539}, "sites": [["Sc", "2g", 0, 0, 0.3615], ["Sc", "2h", 0.5, 0.5, 0.1343], ["Fe", "1a", 0, 0, 0], ["Cu", "1d", 0.5, 0.5, 0.5]], "relaxed_in": "r²SCAN", "starting_structure": "a calculated one from the Alexandria database"}, "ground_state": {"method": "r²SCAN", "program": "our DFT code", "energy_above_hull_meV_per_atom": 96, "magnetic_order": "antiferromagnetic"}, "notes_on_the_results": {"notes": ["Within 1.5 eV of the Fermi level the density of states, per eV and atom and averaged over about 0.1 eV, is highest (1.79) at +0.50 eV. It stays above half of that from +0.28 to +1.43 eV. Within 1.5 eV of the Fermi level it is lowest (0.61) at the lower end of that range."]}, "run_times": {"this_property": ["Our DFT code, r²SCAN single point with density of states (12 atoms, 363 k-points, 1,200-point k-mesh for the density of states, spin-polarised): 2.9 min on 16 vCPUs (AMD EPYC)."]}}